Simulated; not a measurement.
{"formula": "Tl3YBi2S6", "space_group": "C2/m", "property": "refractive index and optical absorption", "method": {"name": "r²SCAN with spin–orbit coupling, by independent particles, with the shift that would give HSE06's gap without the coupling, and without excitons, local fields or phonons", "program": "dft", "known_error": "In our tests it missed 15 measured gaps of compounds of Tl, Pb or Bi by 0.4 eV on average, mostly too low, and eight refractive indices were 4% too high."}, "notes": ["Each transition is smeared by 0.1 eV, which limits how well an onset is placed.", "The remaining notes are on the crystal's structure and ground state.", "Without spin–orbit coupling, the gap in r²SCAN+rVV10 of a compound of Pb, Bi or Po can be far wider than the real one, as it is in PbTe and Bi₂Te₃.", "With spin–orbit coupling a gap in r²SCAN+rVV10 is usually too narrow, so it needn't be nearer the real one than the gap without."], "values": {"refractive_index_at_long_wavelengths": 3.35, "electronic_permittivity": 11.2, "refractive_index_at_589_nm": 4.24, "refractive_index_at_589_nm_by_polarisation": {"at 21° from a": 4.18, "along b": 4.22, "at 39° from c": 4.31}, "birefringence_at_long_wavelengths": 0.073, "birefringence_at_589_nm": 0.122, "abbe_number": null, "onset_of_direct_absorption_at_1_per_μm_eV": 1.65, "onset_above_band_gap_eV": 0.49, "onset_of_direct_absorption_at_10_per_μm_eV": 1.91, "direct_absorption_at_589_nm_per_μm": 17, "efficiency_of_an_ideal_solar_cell_0.5_μm_thick_by_direct_absorption_percent": 19.3}, "structure": {"cell": {"a": 7.045, "b": 12.206, "c": 7.747, "beta": 107.63}, "sites": [["Tl", "2a", 0, 0, 0], ["Tl", "4g", 0, 0.3327, 0], ["Y", "2d", 0, 0.5, 0.5], ["Bi", "4h", 0, 0.1665, 0.5], ["S", "4i", 0.2437, 0, 0.7078], ["S", "8j", 0.2315, 0.3372, 0.7071]], "relaxed_in": "r²SCAN+rVV10", "starting_structure": "a calculated one from the Alexandria database"}, "ground_state": {"method": "r²SCAN+rVV10", "program": "dft", "energy_above_hull_meV_per_atom": 0, "magnetic_order": "none"}, "notes_on_the_results": {"notes": ["Every transition is moved up by 0.28 eV, which without the coupling would make the least direct gap 1.96 eV, as in HSE06. The coupling narrows r²SCAN's least direct gap by 0.38 eV, to 1.29 eV, which the shift makes 1.58 eV. It narrows r²SCAN's band gap by 0.35 eV, and the same change turns the 1.52 eV in HSE06 into 1.16 eV.", "The polarisations' onsets lie close together: their spread, from where one reaches 1 per μm to where all do, is 0.02 eV.", "Up to 9 eV, the mean ε₂, smoothed by 0.1 eV, has a peak of 15 at 3.6 eV.", "Light of 589 nm lies above the direct gap, so the index there is the real part of a complex one, which we haven't tested and which can change fast with the wavelength. The mean index doesn't rise from 656 nm to 486, where it is 4.22 and 4.19, so it has no Abbe number.", "Sunlight (AM1.5G) offers 41.7 mA/cm² above the band gap of 1.16 eV, of which a film 500 nm thick on a mirror, with no reflection at its front, absorbs 24.4 by direct transitions. With only the radiative loss of a perfect absorber with that gap, a film's efficiency would be 19.3%. With so indirect a gap a real film also absorbs with a phonon's help, as silicon does, and could be far more efficient.", "Without the coupling, by the same functional and shift, absorption would reach 1 per μm at 2.10 eV, which is 0.58 eV above its band gap of 1.52 eV; the spread between polarisations would be 0.16 eV; at 589 nm the absorption would be 0.95 per μm and the index 3.78; a film's efficiency would be 14.3%."]}, "run_times": {"this_property": ["r²SCAN single point, 2 runs (12 atoms): 4 s (30 k-points) and 8 s (135 k-points) on 4 vCPUs (AMD EPYC).", "r²SCAN single point with band energies (12 atoms, 30 k-points, bands at 77 k-points): 10 s on 16 vCPUs (Intel Xeon).", "r²SCAN single point with band energies (12 atoms, 30 k-points, bands at 48 k-points): 9 s on 4 vCPUs (AMD EPYC).", "HSE06 single point with band energies (12 atoms, 48 k-points, bands at 4 k-points): 33 s on 16 vCPUs (Intel Xeon).", "r²SCAN+SOC single point with band energies (12 atoms, 30 k-points, with a search for the band edges over many further k-points): 10 s on 16 vCPUs (AMD EPYC).", "r²SCAN+SOC single point with independent-particle optics (12 atoms, 108 k-points, 864-point k-mesh for the optics, 242 bands): 5.3 min on 16 vCPUs (AMD EPYC).", "r²SCAN single point with independent-particle optics (12 atoms, 108 k-points, 864-point k-mesh for the optics, 121 bands): 33 s on 16 vCPUs (AMD EPYC).", "r²SCAN single point with independent-particle optics (12 atoms, 4×4×4 k-mesh, 121 bands, k·p interpolation between the k-points): 40 s on 4 vCPUs (AMD EPYC).", "Together these used 1.9 vCPU-hours."]}}